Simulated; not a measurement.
{"property": "core-level binding energies and their shifts (XPS)", "surface": "bare CoSi₂(111), ending in a Si–Co–Si trilayer", "species": "aniline (aniline), adsorbed whole. Its N is bonded to 1 Si of the surface.", "structure_from": "r²SCAN+rVV10 in our DFT code relaxed it, after a search with a learned potential. It's the lowest structure found in which the adsorbate stays whole, and its reactions, which may lead lower, weren't searched for. In that functional it lies at -1.30 eV from the clean slab and the free adsorbate.", "series": ["Core levels after adsorption of ammonia and the primary amines, RNH2, on bare CoSi₂(111), ending in a Si–Co–Si trilayer, changing the group R", "Core levels after adsorption of substituted benzenes on bare CoSi₂(111), ending in a Si–Co–Si trilayer, changing the substituent", "Core levels after adsorption of aniline on bare silicides and aluminides, changing the compound"], "slab": "The slab was cut from the bulk crystal, with 3 Si–Co–Si trilayers. The lowest is held at the bulk's places. Here its cell has 54 Si, 27 Co, N, 6 C and 7 H in all, on 1.10 nm², which makes 0.91 of the added species per nm².", "definition": "A binding energy is the energy that takes one electron out of that atom's core shell, with the other electrons relaxed and the nuclei held, as in the main line of an X-ray photoelectron spectrum (XPS). It counts from the Fermi level. For a shift from a gas, the clean face's work function is added. A shift is this line less the other, so that a positive one is a higher binding energy. Its initial-state part is the change in the depth of the shell's Kohn–Sham level without a hole, and its final-state part is the rest, which is negative where the hole is better screened. Satellites, multiplets and vibrations are left out.", "method": "Plane-wave PAW DFT in VASP 6.6.1, in r²SCAN, RPBE and PBEsol, all on that one structure, with a cutoff of 450 eV, real-space projectors, Gaussian smearing of 0.15 eV, a shifted 3×3 mesh, and the Coulomb kernel cut off across the vacuum. The PAW files are Si_GW, Co, N_GW, C and H. Each energy is the difference of two self-consistent total energies, with and without the hole (ΔSCF). The hole is spherical and has no spin, and the rest of the core is frozen. The runs have no spin. The electron goes to the Fermi level. Our own classical correction, for a charge and its mirror image with the calculated dipole, takes out the repulsion of the hole's periodic images. Charges are Bader's, from critic2, and count the hole's own. They're only a rough guide to a shift, since a hole makes its atom's basin swell, and the border between two atoms of one element moves easily. So a species' gain of Bader electrons overstates what the hole draws from the slab, most of all where its atom is bonded to the surface. A bond here is a distance within about 0.4 Å of the sum of two covalent radii.", "scale": "The calculation gives only differences, so each functional is made to match one measured line of each element, which no shift depends on: N 1s at 405.52 eV in NH3 gas (as given by Jana and Herbert, 2023); C 1s at 290.84 eV in CH4 gas (as given by Wang and Chong, 2025); Si 2p3/2 at 107.1 eV in SiH4 gas (our estimate from the 107.3 eV that Ozaki et al., 2016 give for Si 2p, which we take for the doublet's centre); Co 2p3/2 at 778.06 eV from the Fermi level in CoTe₂ (as given by Shelke et al., 2025).", "known_errors": "Our lab check was on faces of metals, clean and with atoms or small molecules. r²SCAN missed 19 measured shifts of the substrate's own top atoms by 0.07 eV on average, or 20% of their mean size (RPBE by 0.06 eV and PBEsol by 0.06 eV), and by 0.1 at most, and had the right sign in 15 of the 15 of 0.2 eV or more. It missed 34 binding energies by 0.20 eV on average, or 0.05% (RPBE by 0.26 eV and PBEsol by 0.27 eV), and by 0.7 at most. In a change of those from one species or surface to another it missed by 0.29 eV, or 23% of the changes' mean size. That met our own marks. It had no case like this one, with such a species on this sort of substrate, so these values' errors may be larger. The scale of Co is set in a metallic crystal, and carries over to other materials less well. On such scales r²SCAN's binding energies of gases were off from measurements by -0.1 to +0.1 eV for Sn, -1.2 to -0.3 eV for Ti, -1.1 to -0.3 eV for Cr, +0.3 to +0.4 eV for Fe and +0.2 to +0.9 eV for Co (at most 0.3%), and no other element was tested. A distance between such a line and another element's has that error too, and shifts between like compounds should be surer. On the molecules by which we chose the PAW files, r²SCAN's shifts differed on average from those of all-electron PySCF, whose whole core relaxes, by 0.04 eV for N (1%; 8 molecules; 0.02 eV in the final-state part alone), 0.05 eV for C (1%; 10 molecules; 0.03 eV in the final-state part alone), 0.18 eV for Si (7%; 6 molecules; 0.11 eV in the final-state part alone) and 0.04 eV for Co (5%; 2 molecules; 0.17 eV in the final-state part alone). In tests on Al, Cu or Ru, a line moved by 0.02 eV on average and 0.07 at most with the holes twice as far apart, at the same coverage (6 holes, in PBEsol); by 0.01 eV on average and 0.02 at most with a finer k-mesh (6 holes, in PBEsol); by 0.04 eV on average and 0.14 at most with a cutoff of 600 eV and exact projectors (6 holes, in r²SCAN). At the top of a tall species the holes' distance moved one by 0.11 eV. No thicker slab of a metal was tested. No shift of a surface species from a free molecule was checked against measurements, and such a one also has the error of the face's vacuum level. The lines are for this coverage, and include the field of the species in the other cells. In three PBEsol tests outside metals, a quarter of the coverage moved a line by 0.14 to 0.37 eV, or 14 to 27% of the species' change to the vacuum level. A line also depends on its structure: bonds 0.02 Å shorter moved one molecule's Hf 4f by 0.22 eV.", "substrate": {"about": "Its own lines are of a hole in a supercell of 81 atoms of the bulk crystal, at the slab's calculated lattice. The scales' crystals have lattices of their own, so even a pure metal's line can differ a little from the one that sets its scale.", "binding_energy_eV": {"Co 2p3/2": {"r²SCAN": 778.54, "RPBE": 778.61, "PBEsol": 778.59}, "Si 2p3/2": {"r²SCAN": 99.39, "RPBE": 99.5, "PBEsol": 99.58}}, "clean_face's_work_function_eV": {"r²SCAN": 5.29, "RPBE": 5.06, "PBEsol": 5.2}, "work_function_with_the_species_in_r²SCAN_eV": 4.09}, "lines": [{"line": "N 1s", "atom": "N1", "which_is": "N in aniline, bonded to 2 H and C, and to Si of the surface", "atoms_like_it_with_itself": 1, "bond_lengths_ang": {"H": [1.02, 1.02], "C": [1.45], "surface Si": [1.99]}, "height_over_the_clean_face's_outermost_heavy_atom_ang": 1.9, "binding_energy_eV": {"r²SCAN": 400.97, "RPBE": 400.96, "PBEsol": 400.96}, "shifts": [{"from": "free aniline's N bonded to 2 H and C", "eV": {"r²SCAN": 0.98, "RPBE": 0.81, "PBEsol": 0.85}, "initial-state_part_in_r²SCAN_eV": 3.55, "final-state_part_in_r²SCAN_eV": -2.57}], "in_r²SCAN": {"bader_charge_without_and_with_the_hole_e": [-1.39, -1.38], "species'_gain_of_bader_electrons_with_the_hole": 0.37, "correction_for_the_hole's_images_already_included_eV": -0.03}}, {"line": "C 1s", "atom": "C2", "which_is": "C in aniline, bonded to 2 C and N", "atoms_like_it_with_itself": 1, "bond_lengths_ang": {"C": [1.39, 1.39], "N": [1.45]}, "height_over_the_clean_face's_outermost_heavy_atom_ang": 2.6, "binding_energy_eV": {"r²SCAN": 285.78, "RPBE": 285.69, "PBEsol": 285.8}, "shifts": [{"from": "free aniline's C bonded to N and 2 C", "eV": {"r²SCAN": -0.27, "RPBE": -0.44, "PBEsol": -0.4}, "initial-state_part_in_r²SCAN_eV": 1.92, "final-state_part_in_r²SCAN_eV": -2.19}], "in_r²SCAN": {"bader_charge_without_and_with_the_hole_e": [0.18, -0.9], "species'_gain_of_bader_electrons_with_the_hole": 0.61, "correction_for_the_hole's_images_already_included_eV": -0.04}}, {"line": "C 1s", "atom": "C3", "which_is": "C in aniline, bonded to H and 2 C", "atoms_like_it_with_itself": 5, "bond_lengths_ang": {"H": [1.08], "C": [1.39, 1.39]}, "height_over_the_clean_face's_outermost_heavy_atom_ang": 3.6, "binding_energy_eV": {"r²SCAN": 284.46, "RPBE": 284.43, "PBEsol": 284.5}, "shifts": [{"from": "free aniline's C bonded to H and 2 C (the one at 290.08 eV in r²SCAN, 1.39 and 1.39 Å from its heavy neighbours)", "eV": {"RPBE": -0.47, "PBEsol": -0.43}, "initial-state_part_in_r²SCAN_eV": 1.72, "final-state_part_in_r²SCAN_eV": -2.04}], "in_r²SCAN": {"bader_charge_without_and_with_the_hole_e": [0.01, -1.26], "species'_gain_of_bader_electrons_with_the_hole": 0.64, "range_of_the_like_atoms'_initial-state_shifts_from_this_one_eV": [-0.11, 0.13], "correction_for_the_hole's_images_already_included_eV": -0.06}}, {"line": "Si 2p3/2", "atom": "Si4", "which_is": "surface Si bonded to 3 Co and 3 Si, and to N of the species", "atoms_like_it_with_itself": 1, "bond_lengths_ang": {"Co": [2.27, 2.27, 2.28], "Si": [2.56, 2.56, 2.56], "species N": [1.99]}, "height_over_the_clean_face's_outermost_heavy_atom_ang": -0.1, "binding_energy_eV": {"r²SCAN": 99.49, "RPBE": 99.57, "PBEsol": 99.66}, "shifts": [{"from": "the substrate's own line", "eV": {"r²SCAN": 0.1, "RPBE": 0.07, "PBEsol": 0.08}, "initial-state_part_in_r²SCAN_eV": 0.15, "final-state_part_in_r²SCAN_eV": -0.05}], "in_r²SCAN": {"bader_charge_without_and_with_the_hole_e": [0.83, -0.05], "correction_for_the_hole's_images_already_included_eV": 0.0}}], "agreement_of_the_functionals": {"shifts_whose_sign_they_agree_on": 3, "shifts_whose_sign_they_disagree_on": 0, "other_shifts_within_0.1_eV_of_zero_in_one_or_more": 1, "their_mean_span": "0.13 eV, or 31% of the shifts' mean size"}, "clean_face's_top_atoms'_binding_energies_in_r²SCAN_eV": ["Si bonded to 3 Co and 3 Si, 0.0 Å deep: 98.54", "Si bonded to 4 Co and 3 Si, 1.4 Å deep: 99.23", "Si bonded to 4 Co, 2.9 Å deep: 99.33"], "structure": {"about": "In Å, with z along the outward normal. The atoms with lines are numbered, and the rest of the species and the slab's nearest atoms follow.", "cell_ang": [[11.259, 0.0, 0.0], [-5.629, 9.75, 0.0], [0.0, 0.0, 23.0]], "atoms": ["N1 0.00 0.00 0.00", "C2 0.00 1.23 0.77", "C3 -1.20 3.05 1.76", "Si4 0.01 0.16 -1.98", "C -1.21 1.83 1.09", "C 0.01 3.66 2.10", "C 1.21 3.04 1.77", "C 1.21 1.82 1.10", "H -0.82 -0.57 0.20", "H 0.82 -0.58 0.21", "H -2.14 1.36 0.81", "H -2.14 3.53 2.01", "H 0.01 4.61 2.60", "H 2.15 3.51 2.01", "H 2.15 1.35 0.82", "Co -1.87 1.24 -2.64", "Co 1.90 1.24 -2.64", "Co 0.01 -2.03 -2.61", "Si 1.91 -0.95 -3.31", "Si 0.02 2.35 -3.31", "Si -1.88 -0.95 -3.31", "Si 3.76 0.17 -1.90", "Si -3.73 0.17 -1.90", "Si -1.87 3.40 -1.92", "Si 1.89 3.40 -1.92", "Si -1.85 -3.10 -1.88", "Si 1.87 -3.10 -1.88"]}, "run_times": ["the ground state of a slab in VASP, in PBEsol and then RPBE and then r²SCAN (95 atoms): 2,682 s on 16 vCPUs (AMD EPYC).", "a core hole of a slab in VASP, in PBEsol and then RPBE and then r²SCAN, 4 runs (95 atoms): 1,403 to 1,917 s each on 16 vCPUs (AMD EPYC, Intel Xeon)."]}